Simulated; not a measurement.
{"formula": "C16H18Cu3N2O18P4", "space_group": "P-1", "property": "Bader charges", "method": {"name": "r²SCAN+rVV10, with Bader's analysis of the density", "program": "our DFT code", "known_error": "In our tests on over 100 crystals, our DFT code's and VASP's mean charges of an element differed by 0.01 e in the median, and by about 0.3 e at most, in perchlorates, where our DFT code's match a calculation with all the electrons."}, "notes": ["Sites are numbered by element in the order of the structure's list, and are given only where an element's atoms differ by 0.05 e or more.", "A Bader charge is not an oxidation state: in a salt it's usually smaller, and in an alloy it also counts how the atoms share the space.", "Our own script averages the atoms' charges, and gives any maximum of the density on a bond between two like atoms of a non-metal or metalloid to those atoms.", "The remaining notes are on the crystal's structure and ground state.", "r²SCAN binds monovalent Cu in oxides too weakly against divalent Cu and the metal, by about 0.1 eV for each Cu atom in our test against measurement. So it makes Cu₂O unstable against CuO and Cu, though the real one is stable.", "Without a U, the gap in r²SCAN+rVV10 of a compound with moments on an open d shell can be several times too narrow.", "r²SCAN+rVV10 can choose the wrong magnetic order, or give one to a crystal that really has none."], "values": {"mean_charges_e": {"N": -1.37, "H": 0.28, "Cu": 1.28, "C": 0.27, "P": 3.62, "O": -1.39}, "charges_of_unlike_sites_e": {"H1": 0.67, "H2": 0.2, "H3": 0.13, "H4": 0.54, "H5": 0.63, "H6": 0.04, "H7": 0.11, "H8": 0.07, "H9": 0.16, "C1": -0.61, "C2": 0.47, "C3": 0.02, "C4": 0.02, "C5": -0.02, "C6": 0.5, "C7": 1.74, "C8": 0.04, "O1": -1.49, "O2": -1.49, "O3": -1.52, "O4": -1.47, "O5": -1.47, "O6": -1.47, "O7": -1.17, "O8": -1.2, "O9": -1.19}, "mean_basin_volumes_Å3": {"N": 13.3, "H": 4.3, "Cu": 11.8, "C": 9.2, "P": 3.5, "O": 16.0}}, "structure": {"cell": {"a": 8.381, "b": 8.936, "c": 9.492, "alpha": 110.01, "beta": 101.42, "gamma": 108.92}, "sites": [["N", "2i", 0.3122, 0.542, 0.9875], ["H", "2i", 0.1334, 0.5157, 0.6103], ["H", "2i", 0.123, 0.3937, 0.0537], ["H", "2i", 0.1776, 0.6586, 0.2982], ["H", "2i", 0.2818, 0.4314, 0.8842], ["H", "2i", 0.1589, 0.9006, 0.4754], ["H", "2i", 0.3571, 0.9895, 0.9353], ["H", "2i", 0.4058, 0.9527, 0.3519], ["H", "2i", 0.4294, 0.878, 0.7859], ["H", "2i", 0.4963, 0.3074, 0.0739], ["Cu", "1a", 0, 0, 0], ["Cu", "2i", 0.2717, 0.25, 0.5262], ["C", "2i", 0.1998, 0.9131, 0.693], ["C", "2i", 0.2189, 0.5252, 0.085], ["C", "2i", 0.2517, 0.6723, 0.2187], ["C", "2i", 0.3817, 0.9804, 0.8247], ["C", "2i", 0.3804, 0.8349, 0.2492], ["C", "2i", 0.4383, 0.6962, 0.014], ["C", "2i", 0.4792, 0.4383, 0.4128], ["C", "2i", 0.4775, 0.8481, 0.1467], ["P", "2i", 0.0443, 0.7202, 0.7046], ["P", "2i", 0.1035, 0.0756, 0.7327], ["O", "2i", 0.0106, 0.7887, 0.8602], ["O", "2i", 0.0925, 0.0127, 0.38], ["O", "2i", 0.118, 0.3831, 0.4478], ["O", "2i", 0.1227, 0.1396, 0.9086], ["O", "2i", 0.1467, 0.6039, 0.7183], ["O", "2i", 0.2157, 0.234, 0.7103], ["O", "2i", 0.2249, 0.8627, 0.5433], ["O", "2i", 0.387, 0.2771, 0.3661], ["O", "2i", 0.4584, 0.4906, 0.67]], "relaxed_in": "r²SCAN+rVV10", "starting_structure": "a measured one from the Crystallography Open Database"}, "ground_state": {"method": "r²SCAN+rVV10", "program": "our DFT code", "energy_above_hull_meV_per_atom": 209, "magnetic_order": "antiferromagnetic"}, "run_times": {"this_property": ["Our DFT code, r²SCAN+rVV10 single point with Bader charges (122 atoms, 40 k-points, spin-polarised): 8.2 min on 16 vCPUs (AMD EPYC)."]}}